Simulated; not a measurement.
{"formula": "Y2Pt6B", "space_group": "Fm-3m", "property": "relaxed structure and formation energy", "method": {"name": "r²SCAN", "program": "our DFT code", "known_error": "On alloys and other crystals with few anions or none in our tests, it missed measured formation enthalpies by 0.05 eV per atom and volumes by 1.5% on average. Its competing phases and elements may have used any of our builds. Put on one zero, their energies agreed within 0.13 meV per atom in nine of ten, but about one magnetic run in fifty ended in another state."}, "notes": ["A learned potential took the relaxation's first steps, and DFT finished it. No distortion of lower symmetry was looked for, except any that an order of spins or orbitals brings, so the crystal may be unstable against one.", "The values with spin–orbit coupling rest on a further run, with no atom moved. All the others leave it out. In our tests on six compounds, our DFT code and VASP differed by 0.01 eV per atom on average in the coupling's effect on the formation energy.", "The hull is built from a list of measured and predicted phases of these elements, in the same method. Most of those were relaxed by a learned potential and then loosely by DFT, which in a few left the potential's cell as it was.", "In our tests the cohesive energies of 22 transition metals missed by 0.4 eV per atom on average, and a compound carries its elements' errors in proportion.", "The states at the Fermi level are averaged over about 0.1 eV.", "The formation energy is relative to hcp Y (ferromagnetic in r²SCAN, unlike the real metal; the moments lower that metal by about 40 meV per Y atom), fcc Pt and α-rhombohedral B."], "caution": "Some of these results are doubtful; see the notes after them.", "values": {"formation_energy_eV_per_atom": -1.038, "energy_above_hull_meV_per_atom": 13, "cohesive_energy_eV_per_atom": 6.43, "band_gap_eV": 0.0, "states_at_fermi_level_per_eV_per_atom": 0.89, "unenhanced_sommerfeld_coefficient_mJ_per_K2_per_mol_of_atoms": 2.1, "density_g_per_cm3": 15.34, "volume_Å3_per_atom": 16.35, "magnetic_order": "none", "formation_energy_with_spin_orbit_eV_per_atom": -0.994, "band_gap_with_spin_orbit_eV": 0.0, "states_at_fermi_level_with_spin_orbit_per_eV_per_atom": 0.85, "dimensions_of_bonding": 3, "is_polar": false, "nearest_neighbours_Å": {"Pt–B": 2.15, "Y–Pt": 2.96}, "neighbours": {"Y": "12 Pt at 2.96 Å [cuboctahedron]", "Pt": "1 B at 2.15 Å, 4 Pt at 2.88 Å and 4 Y at 2.96 Å", "B": "6 Pt at 2.15 Å [BPt₆ octahedron]"}, "lowest_mixture_of_other_formulas": [{"formula": "YPt3B", "space_group": "P4mm", "share_of_atoms": 0.556, "formation_energy_eV_per_atom": -1.007, "structure_is_by_analogy": true}, {"formula": "YPt3", "space_group": "Pm-3m", "share_of_atoms": 0.444, "formation_energy_eV_per_atom": -1.057, "structure_is_from": "the Materials Project"}], "energy_above_that_mixture_meV_per_atom": -9}, "structure": {"cell": {"a": 8.38}, "sites": [["Y", "8c", 0.25, 0.25, 0.25], ["Pt", "24e", 0.2567, 0, 0], ["B", "4a", 0, 0, 0]], "relaxed_in": "r²SCAN", "before_relaxation": {"source": "a calculated one from the Open Quantum Materials Database", "space_group": "Fm-3m", "cell": {"a": 8.435}, "sites": [["Y", "8c", 0.25, 0.25, 0.25], ["Pt", "24e", 0.2566, 0, 0], ["B", "4a", 0, 0, 0]]}}, "notes_on_the_results": {"notes": ["In a separate calculation of its elastic constants at 0 K, a strain lowered the structure's energy, so it came out mechanically unstable. These values are for it undistorted.", "The crystal lies 13 meV per atom above another structure of this formula, one from Alexandria in space group R-3m. That structure has a formation energy of −1.050 eV per atom and 16.4 Å³ per atom, and is listed with 9 atoms in its primitive cell. On its own mesh of k-points, that structure's gap is zero in r²SCAN.", "No lower state came from starting with parallel or opposed spins."]}, "run_times": {"relaxation_and_ground_state": ["The learned potential PET-MAD, first guess at the structure, which DFT may not use (9 atoms): 30 s on 4 vCPUs (AMD EPYC).", "Our DFT code, r²SCAN single point, 16 runs: from 6 s (9 atoms, 6×6×6 k-mesh, spin-polarised, light settings) to 23 s (18 atoms, 108 k-points, spin-polarised, light settings) on 4 vCPUs, summing to 3.4 min.", "Our DFT code, r²SCAN relaxation (9 atoms, 7×7×7 k-mesh, 5 steps): 5 s on 4 vCPUs (AMD EPYC).", "Our DFT code, r²SCAN single point with band energies (9 atoms, 7×7×7 k-mesh, bands at 68 k-points): 7 s on 4 vCPUs (AMD EPYC).", "Our DFT code, r²SCAN single point with density of states (9 atoms, 5×5×5 k-mesh, 10×10×10 k-mesh for the density of states): 6 s on 4 vCPUs (AMD EPYC).", "Our DFT code, r²SCAN+SOC single point with density of states (9 atoms, 5×5×5 k-mesh, 10×10×10 k-mesh for the density of states): 9 s on 16 vCPUs (AMD EPYC).", "Together these used 19 vCPU-minutes."]}}